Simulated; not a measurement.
{"formula": "Li15Au4", "space_group": "I-43d", "property": "orbital make-up of the electronic states", "method": {"name": "r²SCAN, with Löwdin's projections of the states", "program": "our DFT code", "known_error": "In our tests on 61 crystals, our DFT code and VASP agreed within 0.05 eV on a centre and 1 point on a share nine times in ten, but another choice of orbitals often changes a share by 10 to 60% of itself, and typically moves a centre by 0.1 eV, or by 0.3 for an early metal's d and 0.7 for a metal's p."}, "notes": ["Our DFT code projects the states on free atoms' orbitals, made orthogonal by Löwdin's method, and our own script averages over energy, so counts and shares are approximate.", "A shell's centre is the mean energy of the middle 80% of its filled states, over all its element's atoms, and its marks are the means around their 10% and 90% points. Its count includes its share of the bonds, so a formally empty shell has one too.", "Energies are from the Fermi level, and states are counted down to −12 eV. A shell may have gaps between its marks, so its centre is a mean and needn't be a level. Weight in a distant band can pull a mark far out, and the centre too.", "Densities of states are of both spins, and are converged to about 5%, except beside narrow peaks and in dips. Those at the Fermi level are averaged over about 0.1 eV, so beside a steep edge they take in its tail.", "These states are calculated without spin–orbit coupling, which would split Au 5d."], "caution": "Some of these results are doubtful; see the notes after them.", "structure": {"cell": {"a": 10.76}, "sites": [["Li", "12a", 0.375, 0, 0.25], ["Li", "48e", 0.0393, 0.3809, 0.1553], ["Au", "16c", 0.2056, 0.2056, 0.2056]], "relaxed_in": "r²SCAN", "starting_structure": "a calculated one from the Materials Project"}, "values": {"filled_shells": {"Au 5d": {"electrons_per_atom": 9.9, "centre_eV": -4.64, "lower_mark_eV": -4.9, "upper_mark_eV": -4.4}}, "states_at_the_fermi_level_per_eV_per_atom": 0.27, "mean_states_per_eV_per_atom_in_ranges_from_the_fermi_level": {"−1.5 to 0 eV": 0.27, "−0.3 to 0 eV": 0.26, "0 to 0.3 eV": 0.36, "0 to 1.5 eV": 0.37}, "shares_at_the_fermi_level_percent": {"Au 5d": 2, "the rest": 98}, "states_at_the_fermi_level_per_eV_per_atom_of_its_element": {"Au 5d": 0.032}}, "ground_state": {"method": "r²SCAN", "program": "our DFT code", "energy_above_hull_meV_per_atom": 0, "magnetic_order": "none"}, "notes_on_the_results": {"notes": ["Within 1.5 eV of the Fermi level the density of states, per eV and atom and averaged over about 0.1 eV, is highest (0.47) at +0.35 eV. Within 1.5 eV of the Fermi level it is lowest (0.22) at −1.05 eV.", "The rest of the states lies in shells that aren't named, such as most elements' outer s, or in no orbital, as between the atoms. At the Fermi level it is so large that the named shells are a poor description. Most metals' empty p shells aren't projected on, so their neighbours' counts and shares take in part of that weight."]}, "run_times": {"this_property": ["Our DFT code, r²SCAN single point with density of states (38 atoms, 5×5×5 k-mesh, 9×9×9 k-mesh for the density of states): 68 s on 16 vCPUs (AMD EPYC)."]}}